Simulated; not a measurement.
{"formula": "Cr2(PO4)(P2O7)", "space_group": "C2/c", "property": "relaxed structure and formation energy", "method": {"name": "r²SCAN+U (U = 1 eV on Cr)", "program": "dft", "known_error": "On oxides and halides with a U in our tests, it missed measured formation enthalpies by 0.03 eV per atom and volumes by 1% on average. Its competing phases and elements may have used any of our builds. Put on one zero, their energies agreed within 0.13 meV per atom in nine of ten, but about one magnetic run in fifty ended in another state."}, "notes": ["A learned potential took the relaxation's first steps, and DFT finished it. No distortion of lower symmetry was looked for, except any that an order of spins or orbitals brings, so the crystal may be unstable against one.", "The hull is built from a list of measured and predicted phases of these elements, in the same method. Most of those were relaxed by a learned potential and then loosely by DFT, which in a few left the potential's cell as it was.", "The energies of the metals with a U, and of O₂, F₂ and Cl₂, each have a shift that is fitted to measured formation enthalpies.", "A label such as P1 counts that element's sites, in the structure's order.", "The formation energy is relative to Cr's fitted energy, black P (measured enthalpies usually start from red P or else from white P, which lies higher) and O₂'s fitted energy.", "Our list of phases has no other structure of this formula, so none was compared.", "The relaxed crystal is itself among the listed phases, one from the Materials Project.", "In our tests on oxides, the gap in r²SCAN with a U missed measured ones by 0.5 eV on average, and was about as often too wide as too narrow.", "r²SCAN+U can choose the wrong magnetic order, or give one to a crystal that really has none."], "caution": "Some of these results are doubtful; see the notes after them.", "values": {"formation_energy_eV_per_atom": -2.366, "energy_above_hull_meV_per_atom": 12, "band_gap_eV": 0.08, "gap_is_direct": false, "least_direct_gap_eV": 0.13, "density_g_per_cm3": 3.24, "volume_Å3_per_atom": 11.93, "magnetic_order": "ferromagnetic", "kind_of_order_is_decided_in_this_method": false, "net_moment_μB_per_formula_unit": 5.0, "dimensions_of_bonding": 3, "is_polar": false, "nearest_neighbours_Å": {"P–O": 1.5, "Cr–O": 1.85}, "neighbours": {"Cr": "6 O at 1.85 to 2.06 Å [CrO₆ octahedron, uneven bonds, angles 79 to 95°]", "P1 and P2": "4 O at 1.50 to 1.60 Å", "O1": "2 P at 1.60 Å (128° apart)", "O2, O3, O4 and O5": "1 P at 1.50 to 1.53 Å and 1 Cr at 1.85 to 1.96 Å (P–O–Cr 129 to 157°)", "O6": "1 P at 1.56 Å and 2 Cr at 2.04 and 2.06 Å"}, "shortest_distances_of_other_pairs_Å": {"Cr–Cr": 3.18}, "lowest_mixture_of_other_formulas": [{"formula": "Cr2P4O13", "space_group": "P2_1/c", "share_of_atoms": 0.594, "formation_energy_eV_per_atom": -2.445, "structure_is_from": "the Materials Project"}, {"formula": "CrPO4", "space_group": "Imma", "share_of_atoms": 0.375, "formation_energy_eV_per_atom": -2.47, "structure_is_from": "the Materials Project"}, {"formula": "O2", "share_of_atoms": 0.031}], "energy_above_that_mixture_meV_per_atom": 12}, "structure": {"cell": {"a": 11.436, "b": 8.37, "c": 8.713, "beta": 113.72}, "sites": [["Cr", "8f", 0.1259, 0.2392, 0.0391], ["P", "4e", 0, 0.0426, 0.25], ["P", "8f", 0.1097, 0.4364, 0.7099], ["O", "4e", 0, 0.4796, 0.25], ["O", "8f", 0.0446, 0.3232, 0.5652], ["O", "8f", 0.0769, 0.056, 0.9047], ["O", "8f", 0.0949, 0.1474, 0.2122], ["O", "8f", 0.1856, 0.4329, 0.1754], ["O", "8f", 0.1901, 0.3417, 0.8718]], "relaxed_in": "r²SCAN+U (U = 1 eV on Cr)", "before_relaxation": {"source": "a calculated one from the Materials Project", "space_group": "C2/c", "cell": {"a": 11.39, "b": 8.356, "c": 8.678, "beta": 113.71}, "sites": [["Cr", "8f", 0.126, 0.2389, 0.0397], ["P", "4e", 0, 0.0424, 0.25], ["P", "8f", 0.11, 0.4363, 0.7097], ["O", "4e", 0, 0.4803, 0.25], ["O", "8f", 0.0448, 0.3235, 0.5643], ["O", "8f", 0.0766, 0.0566, 0.9047], ["O", "8f", 0.0956, 0.1476, 0.2135], ["O", "8f", 0.1859, 0.4326, 0.1753], ["O", "8f", 0.1901, 0.3414, 0.8716]]}}, "notes_on_the_results": {"notes": ["Through its 6 O, Cr shares an edge with 1 Cr, and corners with 6 P. Through its 4 O, P1 shares corners with 4 Cr. Through its 4 O, P2 shares corners with 4 Cr and 1 P (P–O–P 128°).", "The magnetic order is undecided, since the lowest states are too close to rank with confidence.", "Occupations of the d shells' natural orbitals, out of 1 for each spin, with U = 1 eV on Cr: Cr, majority 0.97 × 2, 0.78, 0.32, 0.29 and minority 0.25, 0.24, 0.12, 0.11, 0.09.", "The electrons with a U may settle in several states, and this is the lowest that a search found in this cell.", "The band gap is indirect, from a point near k = (0, 0.51, 0) to Γ. Both edges of the gap belong to the majority spin. The least direct gap within one spin lies at a point near k = (0.69, 0, 0.15). Here k is in the reciprocal axes of the conventional cell."]}, "run_times": {"relaxation_and_ground_state": ["The learned potential PET-OMat, first guess at the structure, which DFT may not use (32 atoms): 9 s on 4 vCPUs (Intel Xeon).", "r²SCAN+U single point, 3 runs (32 atoms, spin-polarised): from 26 s (18 k-points, light settings) to 36 s (30 k-points) on 4 vCPUs (Intel Xeon), summing to 93 s.", "r²SCAN+U single point, 21 runs: from 6 s (32 atoms, 18 k-points, spin-polarised, light settings) to 2.4 min (64 atoms, 144 k-points, spin-polarised) on 16 vCPUs (AMD EPYC), summing to 14 min.", "r²SCAN+U single point (64 atoms, 144 k-points, spin-polarised): 7 s on one H100 GPU.", "r²SCAN+U search for the lowest filling of the orbitals, 2 runs (32 atoms, 9 k-points, spin-polarised, light settings): 48 to 52 s each on 4 vCPUs.", "r²SCAN+U relaxation, 2 runs (32 atoms, 120 k-points, spin-polarised, 7 steps): 66 s to 1.9 min each on 16 vCPUs (AMD EPYC).", "r²SCAN+U single point with band energies, 2 runs (32 atoms, 288 k-points, spin-polarised): 42 s (bands at 45 k-points) and 2.2 min (bands at 179 k-points) on 16 vCPUs (AMD EPYC).", "Together these used 5.6 vCPU-hours and 7 s of an H100."]}}